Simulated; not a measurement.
{"formula": "Li2Tl2NpS4", "space_group": "C2/m", "property": "relaxed structure and formation energy", "method": {"name": "r²SCAN", "program": "dft", "known_error": "On compounds of Pa to Cm in our tests, with or without rVV10, it missed over 50 measured formation enthalpies by 0.07 to 0.08 eV per atom and 147 volumes by 2.2% on average."}, "notes": ["A learned potential took the relaxation's first steps, and DFT finished it. No distortion of lower symmetry was looked for, except any that an order of spins or orbitals brings, so the crystal may be unstable against one.", "The values with spin–orbit coupling rest on a further run, with no atom moved and the spins started along c. All the others leave it out. With Pa to Cm we haven't tested the coupling's effect on the formation energy against measurement, and it can differ much between functionals and between programs.", "The hull is built from a list of measured and predicted phases of these elements, in the same method. Most of those were relaxed by a learned potential and then loosely by DFT, which in a few left the potential's cell as it was.", "In our tests the cohesive energies of Th to Cm missed by up to 1 eV per atom.", "Without spin–orbit coupling, which lowers free atoms of Tl, Pb, Bi and Po, the cohesive energy is too high.", "A label such as S1 counts that element's sites, in the structure's order.", "The formation energy is relative to bcc Li, hcp Tl, α-Np and orthorhombic S₈.", "Our list of phases has no other structure of this formula, so none was compared.", "A partly filled 5f shell has several states in r²SCAN, and a calculation can end in one that is up to 0.1 eV per atom above the lowest, with another gap and another ranking of the magnetic orders.", "The moments on neptunium are the spins alone, without the orbital moment, which opposes the spin and is usually as large or larger. The real moments on neptunium, and their order, may be quite different, or they may vanish.", "Neptunium has no stable isotope, so this crystal is radioactive.", "With spin–orbit coupling a gap in r²SCAN is usually too narrow, so it needn't be nearer the real one than the gap without.", "r²SCAN can choose the wrong magnetic order, or give one to a crystal that really has none."], "caution": "Some of these results are doubtful; see the notes after them.", "structure": {"cell": {"a": 14.776, "b": 4.085, "c": 7.46, "beta": 110.68}, "sites": [["Li", "4i", 0.3167, 0, 0.0118], ["Tl", "4i", 0.1401, 0, 0.5605], ["Np", "2a", 0, 0, 0], ["S", "4i", 0.1953, 0, 0.1689], ["S", "4i", 0.4829, 0, 0.2275]], "relaxed_in": "r²SCAN", "before_relaxation": {"source": "a calculated one from the Alexandria database", "space_group": "C2/m", "cell": {"a": 14.797, "b": 4.09, "c": 7.452, "beta": 110.46}, "sites": [["Li", "4i", 0.3178, 0, 0.0128], ["Tl", "4i", 0.14, 0, 0.563], ["Np", "2a", 0, 0, 0], ["S", "4i", 0.1942, 0, 0.168], ["S", "4i", 0.4847, 0, 0.2252]]}}, "values": {"formation_energy_eV_per_atom": -1.294, "energy_above_hull_meV_per_atom": 24, "cohesive_energy_eV_per_atom": 3.91, "band_gap_eV": 1.11, "gap_is_direct": false, "least_direct_gap_eV": 1.13, "density_g_per_cm3": 6.21, "volume_Å3_per_atom": 23.4, "magnetic_order": "ferromagnetic", "kind_of_order_is_decided_in_this_method": false, "net_moment_μB_per_formula_unit": 3.0, "formation_energy_with_spin_orbit_eV_per_atom": -1.256, "band_gap_with_spin_orbit_eV": 0.95, "dimensions_of_bonding": 3, "is_polar": false, "nearest_neighbours_Å": {"Li–S": 2.41, "Np–S": 2.71, "Tl–S": 3.27}, "neighbours": {"Li": "4 S (1 at 2.41, 2 at 2.42 and 1 at 2.46 Å), 2 Li at 2.80 Å, 2 Np at 3.42 Å and 1 Tl at 3.46 Å [LiS₄ tetrahedron, angles 103 to 115°]", "Tl": "7 S at 3.27 to 3.46 Å and 1 Li at 3.46 Å", "Np": "6 S (2 at 2.71 and 4 at 2.72 Å) [NpS₆ octahedron, angles 83 to 97°]", "S1": "3 Li (2 at 2.42 and 1 at 2.46 Å), 1 Np at 2.71 Å and 3 Tl (2 at 3.27 and 1 at 3.30 Å)", "S2": "1 Li at 2.41 Å, 2 Np at 2.72 Å and 4 Tl (2 at 3.42 and 2 at 3.46 Å)"}, "shortest_distances_of_other_pairs_Å": {"Tl–Tl": 3.91, "Tl–Np": 3.96}, "lowest_mixture_of_other_formulas": [{"formula": "Tl4NpS4", "space_group": "C2/m", "share_of_atoms": 0.5, "formation_energy_eV_per_atom": -0.99, "structure_is_from": "Alexandria"}, {"formula": "Li2NpS3", "space_group": "Cmmm", "share_of_atoms": 0.333, "formation_energy_eV_per_atom": -1.715, "structure_is_from": "our own calculations"}, {"formula": "Li2S", "space_group": "Fm-3m", "share_of_atoms": 0.167, "formation_energy_eV_per_atom": -1.511, "structure_is_from": "the Materials Project"}], "energy_above_that_mixture_meV_per_atom": 24}, "notes_on_the_results": {"notes": ["Through its 4 S, Li shares edges with 2 Li, 3 Tl and 2 Np, and corners with 2 Li (Li–S–Li 115°), 7 Tl and 1 Np. Through its 7 S, Tl shares faces with 3 Tl and 1 Np, edges with 3 Li, 4 Tl and 1 Np, and corners with 7 Li and 6 Np. Through its 6 S, Np shares faces with 2 Tl, edges with 4 Li, 2 Tl and 2 Np, and corners with 2 Li and 12 Tl.", "The magnetic order is undecided, since the lowest states are too close to rank with confidence.", "The gap depends on the order: in r²SCAN and on the same k-points, another state, with opposed spins and no net moment, has a gap that is 0.07 eV wider.", "The band gap is indirect, from the zone-boundary point k = (0.5, 0.5, 0) to the zone-boundary point k = (0.5, 0.5, −0.5). Both edges of the gap belong to the majority spin. The least direct gap within one spin lies at the zone-boundary point k = (0.5, 0.5, −0.5). r²SCAN puts the filled 5f levels of neptunium too high and the empty ones too low, so the real gap may be much wider than r²SCAN's. Here k is in the reciprocal axes of the conventional cell."]}, "run_times": {"relaxation_and_ground_state": ["The learned potential PET-OMat, first guess at the structure, which DFT may not use (9 atoms): 7 s on 4 vCPUs (Intel Xeon).", "r²SCAN single point, 9 runs: from 13 s (9 atoms, 48 k-points, light settings) to 2.7 min (9 atoms, 80 k-points, spin-polarised, light settings) on 4 vCPUs (Intel Xeon), summing to 16 min.", "r²SCAN single point, 5 runs (spin-polarised, light settings): from 31 s (18 atoms, 30 k-points) to 69 s (18 atoms, 36 k-points) on 16 vCPUs, summing to 3.7 min.", "r²SCAN relaxation, 5 runs (spin-polarised): from 72 s (18 atoms, 120 k-points, 2 steps) to 4.1 min (36 atoms, 60 k-points, 2 steps) on 16 vCPUs, summing to 9.8 min.", "r²SCAN single point with band energies, 2 runs (9 atoms, 240 k-points, spin-polarised): 2.3 min (bands at 15 k-points) and 2.3 min (bands at 89 k-points) on 16 vCPUs (Intel Xeon).", "r²SCAN single point with band energies (9 atoms, 36 k-points, bands at 14 k-points, spin-polarised): 1.9 min on 4 vCPUs (Intel Xeon).", "r²SCAN+SOC single point with band energies, 2 runs (9 atoms, 36 k-points): 67 s (bands at 14 k-points) and 4.6 min (with a search for the band edges over many further k-points) on 16 vCPUs (Intel Xeon).", "Together these used 7.5 vCPU-hours."]}}